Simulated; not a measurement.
{"formula": "Y4ScSe4", "space_group": "I4/m", "property": "magnetic moments under pressure", "method": {"name": "r²SCAN, from cells of slightly less and more volume with the shape and atoms relaxed, at 0 K", "program": "dft", "known_error": "In our tests of r²SCAN on three strongly magnetic metals, the net moment's fall with pressure was within 12% of the measured one in two of them, but three times too small in YFe₂, and in 29 crystals whose d ln m/d ln V was 1 or more, another meta-GGA found no magnetic order in half, and typically differed by a factor of two in the rest."}, "caution": "Some of these results are doubtful; see the notes after them.", "values": {"log_moment_slope_with_log_volume": 1.36, "hydrostatic_bulk_modulus_GPa": 73.8}, "structure": {"cell": {"a": 8.813, "c": 5.739}, "sites": [["Y", "8h", 0.2127, 0.4048, 0], ["Sc", "2a", 0, 0, 0], ["Se", "8h", 0.0919, 0.7048, 0]], "relaxed_in": "r²SCAN", "starting_structure": "a calculated one from the Alexandria database"}, "ground_state": {"method": "r²SCAN", "program": "dft", "energy_above_hull_meV_per_atom": 78, "magnetic_order": "antiferromagnetic"}, "notes_on_the_results": {"notes": ["With 2% less and more volume (steps of 0.02 in ln V), and the shape and atoms relaxed, in the same magnetic order, the pressure changes by +1.54 and −1.41 GPa, which is a bulk modulus of 73.8 GPa. Each 1% of volume changes a by 0.34% and c by 0.32%.", "The integral of the spin density's size, which is 0.14 μB per atom, changes by −2.72% when squeezed and by +2.72% when stretched, so d ln m/d ln V is 1.36.", "Its elastic constants didn't settle whether the structure is mechanically stable, and these results are for it with its symmetry kept.", "The remaining notes are on the crystal's structure and ground state.", "DFT often gives a metal weak moments that the real one lacks, so this one's may not be real."]}, "run_times": {"this_property": ["r²SCAN relaxation in a fixed cell, 7 runs (18 atoms, 192 k-points, spin-polarised): from 43 s (2 steps) to 1.7 min (4 steps) on 16 vCPUs, summing to 7.3 min."]}}